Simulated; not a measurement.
{"formula": "Li6CaI8", "space_group": "Fm-3m", "property": "effective masses", "method": {"name": "r²SCAN+rVV10 without spin–orbit coupling or phonons, as the bare bands' conductivity masses, averaged over each edge's carriers at 300 K", "program": "The DFT code and BoltzTraP2 26.3.1", "known_error": "In our tests against HSE06 with spin–orbit coupling, r²SCAN's mean masses were 8% off for the electrons of 12 semiconductors and 13% off for the holes of nine, which were mostly too light."}, "notes": ["The distance to the next band is the least at one k-point, among the states within 0.1 eV of the edge.", "Spin–orbit coupling on its heavy atoms can change the masses markedly.", "Spin–orbit coupling splits a degenerate valence top, and in our tests on nine cubic crystals made the holes' density-of-states mass 1.8 times lighter.", "The remaining notes are on the crystal's structure and ground state.", "The gap of a halide in r²SCAN+rVV10 is typically 25 to 35% too narrow, by our tests.", "With spin–orbit coupling a gap in r²SCAN+rVV10 is usually too narrow, so it needn't be nearer the real one than the gap without."], "values": {"electron_mass_mₑ": 0.97, "electron_density_of_states_mass_mₑ": 2.2, "effective_density_of_conduction_states_at_300_K_per_cm3": 8e+19, "conduction_bottom_at": "Γ", "distance_to_the_next_conduction_band_eV": 0.0, "hole_mass_mₑ": 1.2, "hole_density_of_states_mass_mₑ": 4.4, "effective_density_of_valence_states_at_300_K_per_cm3": 2.3e+20, "valence_top_at": "Γ", "distance_to_the_next_valence_band_eV": 0.0}, "structure": {"cell": {"a": 12.057}, "sites": [["Li", "24d", 0, 0.25, 0.25], ["Ca", "4a", 0, 0, 0], ["I", "8c", 0.25, 0.25, 0.25], ["I", "24e", 0.2553, 0, 0]], "relaxed_in": "r²SCAN+rVV10", "starting_structure": "a calculated one from the Alexandria database"}, "ground_state": {"method": "r²SCAN+rVV10", "program": "dft", "energy_above_hull_meV_per_atom": 8, "magnetic_order": "none"}, "notes_on_the_results": {"notes": ["Three bands meet at the conduction bottom, to within 5 meV.", "Three bands meet at the valence top, to within 5 meV."]}, "run_times": {"this_property": ["r²SCAN+rVV10 single point with band energies (15 atoms, 3×3×3 k-mesh, bands at 10 k-points): 6 s on 4 vCPUs (AMD EPYC).", "r²SCAN+rVV10 single point with band energies, 5 runs (15 atoms, 3×3×3 k-mesh): from 11 s (bands at 78 k-points) to 32 s (bands at 320 k-points) on 16 vCPUs, summing to 98 s.", "BoltzTraP2, band interpolation and Boltzmann transport (15 atoms, 16 bands, 306 irreducible k-points): 8 s on 4 vCPUs (Intel Xeon).", "Together these used 27 vCPU-minutes."]}}